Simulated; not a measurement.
{"formula": "PbSb2O6", "space_group": "P-31m", "property": "Mössbauer parameters", "of": {"nucleus": "121Sb"}, "method": {"name": "r²SCAN", "program": "dft", "known_error": "In our tests its isomer shifts missed 16 measured ones by 0.5 mm/s on average, and its quadrupole couplings missed 83 measured ones of various elements, three of them Sb's, by 10% in the median."}, "notes": ["The parameters are for atoms at rest. Velocities are for the γ ray of 37.13 keV. The coupling is eQVzz, for the ground level's tabulated quadrupole moment Q of −543 mb (Stone, IAEA, INDC(NDS)-0833, 2021).", "The isomer shift is against InSb, from the density at the nucleus by a straight line that is fitted to the measured shifts of 16 sites. In our tests that line put InSb itself at +0.47 mm/s, and not at zero. How well it ranks similar crystals hasn't been tested.", "Spin–orbit coupling is left out, which can move the gradients at and beside Pb and Sb. In our tests it moved some heavy elements' by next to nothing, and Bi's in Bi₂Se₃ by over half.", "The remaining notes are on the crystal's structure and ground state.", "The gap in r²SCAN is typically 20 to 30% too narrow, by our tests.", "With spin–orbit coupling a gap in r²SCAN is usually too narrow, so it needn't be nearer the real one than the gap without."], "structure": {"cell": {"a": 5.318, "c": 5.409}, "sites": [["Pb", "1a", 0, 0, 0], ["Sb", "2d", "1/3", "2/3", 0.5], ["O", "6k", 0.3792, 0, 0.2959]], "relaxed_in": "r²SCAN", "starting_structure": "a measured one from the Crystallography Open Database"}, "values": {"sites": {"Sb": {"isomer_shift_mm_per_s": 7.8, "quadrupole_coupling_mm_per_s": -1.94, "Vzz_1e21_V_per_m2": 4.41, "asymmetry": 0, "Vzz_axis": "along c"}}}, "ground_state": {"method": "r²SCAN", "program": "dft", "energy_above_hull_meV_per_atom": 0, "magnetic_order": "none"}, "notes_on_the_results": {"notes": ["By Löwdin's projections, Sb's valence shell holds 1.01 s and 1.76 p electrons, of which the p orbital along the axis of Vzz holds 0.58 electrons, and the two across it 0.59 each on average. These counts move charge from anions to cations, so they compare only between sites with like neighbours, and to about 0.03 electron. In our tests an imbalance of under 0.2 electron followed the gradient poorly. In a few test crystals an s electron was worth about −19 mm/s of shift, and a p electron +1."]}, "run_times": {"this_property": ["r²SCAN single point with electric field gradients (9 atoms, 7×7×7 k-mesh): 8 s on 4 vCPUs (AMD EPYC).", "r²SCAN single point (9 atoms, 7×7×7 k-mesh): 8 s on 4 vCPUs (AMD EPYC).", "Together these used 64 vCPU-seconds."]}}